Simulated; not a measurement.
{"formula": "BiTeCl", "space_group": "P6_3mc", "property": "relaxed structure and ground state", "method": {"name": "r²SCAN", "program": "ABINIT 10.8.3", "in_general": "The crystal is relaxed with density functional theory in ABINIT, a plane-wave PAW code, using r²SCAN, a meta-GGA functional, with spin. DFT starts from a learned potential's guess (PET-MAD or PET-OMat) where that lies near the starting structure, and from the starting structure too where the guess goes far. A few collinear magnetic orders are tried wherever a moment survives, and the relaxation keeps the starting symmetry unless such an order lowers it. All this is at 0 K, for perfectly ordered crystals, without zero-point energy, spin–orbit coupling, a Hubbard U or long-range dispersion forces. ABINIT's PAW files are the JTH set, which was made with PBE.", "caveats": ["Spin–orbit coupling, which is left out, may narrow or close this gap. In our tests on 266 insulators with bismuth, pooled over methods from PBE and r²SCAN to hybrids and G₀W₀, it took 0.45 eV off the gap in the median, and up to 1.7."]}, "structure": {"cell": {"a": 4.286, "c": 13.046}, "sites": [["Bi", "2b", "1/3", "2/3", 0], ["Te", "2b", "1/3", "2/3", 0.3665], ["Cl", "2a", 0, 0, 0.1276]], "relaxed_in": "r²SCAN", "starting_structure": "a calculated one from the Materials Project", "before_relaxation": {"space_group": "P6_3mc", "cell": {"a": 4.284, "c": 13.09}, "sites": [["Bi", "2b", "1/3", "2/3", 0], ["Te", "2b", "1/3", "2/3", 0.3668], ["Cl", "2a", 0, 0, 0.126]]}}, "values": {"volume_Å3_per_atom": 34.6, "density_g_per_cm3": 5.95, "formation_energy_eV_per_atom": -0.698, "band_gap_eV": 1.62, "least_direct_gap_eV": 1.67, "magnetic_order": "none"}, "notes_on_the_results": {"notes": ["Relaxed BiTeCl: space group P6_3mc, 6 atoms in the primitive cell, 34.60 Å³ per atom, 5.95 g/cm³", "Neighbours: Bi has 3 Cl at 2.98 Å and 3 Te at 3.03 Å. Te has 3 Bi at 3.03 Å. Cl has 3 Bi at 2.98 Å.", "The strongest bonds, judged by their lengths, form layers, and the shortest contact between those is Te–Cl at 3.98 Å.", "Formation energy: −0.698 eV per atom, from rhombohedral Bi (space group R-3m), trigonal Te (space group P3_121) and Cl₂ molecules.", "Magnetism: no moments survive from a start with parallel spins.", "Band gap (r²SCAN): 1.62 eV, indirect, from a point near k = (0.07, 0, 0) to Γ. At their nearest, the two edges' k-points lie 0.11 Å⁻¹ apart. The least direct gap is 1.67 eV, at Γ. Spin–orbit coupling, which is left out, may narrow or close this gap. In our tests on 266 insulators with bismuth, pooled over methods from PBE and r²SCAN to hybrids and G₀W₀, it took 0.45 eV off the gap in the median, and up to 1.7. Here k is in the reciprocal axes of the conventional cell."]}, "run_times": {"this_calculation": ["ABINIT, r²SCAN single point (6 atoms, 50 k-points, spin-polarised, light settings): 2.3 min on 16 vCPUs (AMD EPYC).", "The learned potential PET-OMat, finite-difference Hessian to precondition DFT's relaxation, 2 runs (6 atoms): 7 to 8 s each on 4 vCPUs (AMD EPYC).", "ABINIT, r²SCAN relaxation, 2 runs (6 atoms): 5.2 min (50 k-points, 4 steps) and 6.5 min (147 k-points, 5 steps) on 16 vCPUs (AMD EPYC).", "ABINIT, r²SCAN single point with band energies (6 atoms, 54 k-points, bands at 75 k-points): 2.7 min on 16 vCPUs (AMD EPYC).", "Together these used 4.5 vCPU-hours."]}}